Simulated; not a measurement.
{"formula": "Ca5Cr3O13", "space_group": "P1", "property": "magnetic ground state among collinear orders", "method": {"name": "r²SCAN+U (U = 1 eV on Cr)", "program": "dft", "known_error": "On oxides and halides with a U in our tests, it told rightly whether a magnet has a net moment or is an antiferromagnet in 158 of 184, missed measured ordered moments by 0.3 μB on average, and gave an order to 10 of 11 that really have none. Its competing phases and elements may have used any of our builds. Put on one zero, their energies agreed within 0.13 meV per atom in nine of ten, but about one magnetic run in fifty ended in another state."}, "notes": ["The moments are spins alone, and a site's is that within a sphere whose radius is about 0.4 of its atom's shortest bond.", "A label such as Cr5 counts that element's sites, in the structure's order.", "With a U, an order of the d orbitals can distort a crystal far more than it really does."], "caution": "Some of these results are doubtful; see the notes after them.", "values": {"magnetic_order": "ferromagnetic", "kind_of_order_is_decided_in_this_method": false, "net_moment_μB_per_formula_unit": 2.0, "magnetisation_T": 0.082, "site_moments_μB": {"Cr5": 0.74, "Cr6": 0.76, "Cr4": 0.05, "Cr1": 0.04, "Cr3": 0.77, "Cr2": 0.77}, "list_of_orders": [{"order": "parallel spins", "energy_meV_per_magnetic_atom": 0}, {"order": "spins opposed in none of the Cr5–Cr6 pairs at 4.04 Å, none of the Cr2–Cr3 pairs at 4.07 Å and all of the Cr2–Cr6 pairs at 6.51 Å", "energy_meV_per_magnetic_atom": 0.4}, {"order": "spins opposed in all of the Cr5–Cr6 pairs at 4.04 Å, all of the Cr2–Cr3 pairs at 4.07 Å and none of the Cr2–Cr6 pairs at 6.51 Å", "energy_meV_per_magnetic_atom": 1.2}]}, "structure": {"cell": {"a": 6.941, "b": 9.585, "c": 9.742, "alpha": 118.99, "beta": 90.02, "gamma": 90.1}, "sites": [["Ca", "1a", 0, 0, 0], ["Ca", "1a", 0, 0.784, 0.5622], ["Ca", "1a", 0.0012, 0.2202, 0.7601], ["Ca", "1a", 0.2488, 0.6767, 0.097], ["Ca", "1a", 0.2506, 0.329, 0.4478], ["Ca", "1a", 0.4973, 0.0067, 0.5424], ["Ca", "1a", 0.5001, 0.2229, 0.9802], ["Ca", "1a", 0.5026, 0.7869, 0.7836], ["Ca", "1a", 0.7488, 0.3331, 0.4545], ["Ca", "1a", 0.7517, 0.6741, 0.0956], ["Cr", "1a", 0.0003, 0.3774, 0.1797], ["Cr", "1a", 0.0036, 0.5959, 0.7393], ["Cr", "1a", 0.5, 0.4134, 0.8081], ["Cr", "1a", 0.4998, 0.6278, 0.3659], ["Cr", "1a", 0.5009, 0.9757, 0.1521], ["Cr", "1a", 0.9949, 0.03, 0.392], ["O", "1a", 0.0009, 0.8311, 0.2741], ["O", "1a", 0.0018, 0.5037, 0.1116], ["O", "1a", 0.0054, 0.393, 0.6383], ["O", "1a", 0.1901, 0.0873, 0.5118], ["O", "1a", 0.1921, 0.264, 0.1197], ["O", "1a", 0.1986, 0.6524, 0.6746], ["O", "1a", 0.3031, 0.3556, 0.8706], ["O", "1a", 0.3089, 0.7414, 0.4273], ["O", "1a", 0.3087, 0.9151, 0.0309], ["O", "1a", 0.4962, 0.3242, 0.6099], ["O", "1a", 0.4995, 0.0034, 0.7638], ["O", "1a", 0.4993, 0.5003, 0.4328], ["O", "1a", 0.4995, 0.6159, 0.9092], ["O", "1a", 0.5014, 0.8647, 0.2465], ["O", "1a", 0.5019, 0.5335, 0.1713], ["O", "1a", 0.5028, 0.1712, 0.2819], ["O", "1a", 0.6888, 0.7439, 0.4314], ["O", "1a", 0.692, 0.9157, 0.0297], ["O", "1a", 0.6987, 0.3593, 0.8715], ["O", "1a", 0.8037, 0.0963, 0.514], ["O", "1a", 0.804, 0.6503, 0.6764], ["O", "1a", 0.8108, 0.262, 0.1138], ["O", "1a", 0.9967, 0.1413, 0.2987], ["O", "1a", 0.997, 0.473, 0.3741], ["O", "1a", 0.999, 0.0035, 0.7796], ["O", "1a", 0.9988, 0.6843, 0.9377]], "relaxed_in": "r²SCAN+U (U = 1 eV on Cr)", "starting_structure": "a calculated one from the Materials Project"}, "ground_state": {"method": "r²SCAN+U", "program": "dft", "energy_above_hull_meV_per_atom": 37}, "notes_on_the_results": {"notes": ["By their coarse meshes of k-points, the list's energies can be several meV off.", "The crystal's structure is within 0.1 Å of space group Pm.", "The crystal's relaxation began in space group P2_1/m with 42 atoms in the primitive cell, and didn't keep that symmetry.", "The magnetic order is undecided, since the lowest states are too close to rank with confidence. One of them has opposed spins and no net moment, and the values are for another.", "This is the lowest state found from 41 collinear starts. The list's distances and energies, per magnetic atom, are from rougher runs with fewer k-points, on the structure relaxed from parallel spins. With the two compared states relaxed and with the full k-points, the best other state lies 0.4 meV per magnetic atom higher. In the rougher runs, an opposed order at +1.2 meV per magnetic atom has a gap in r²SCAN+U that is 0.08 eV wider than parallel spins'. The list leaves out further states, from +1.2 up. The atoms that count as magnetic here are 2/3 of the Cr.", "The electrons with a U may settle in several states, and this is the lowest that a search found in this cell. The orbitals with a U have less symmetry than the starting structure, and the atoms were free to follow.", "In our tests on oxides of tetravalent or pentavalent Cr, so narrow a gap in r²SCAN with a U was typically a quarter of HSE06's. So it may be several times too narrow, though the only one that we could set against measurement was too wide."]}}